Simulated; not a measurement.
{"property": "binding of a point defect to a dislocation", "host": "BP", "host_structure": "zinc-blende", "dislocation": "30° Shockley partial", "burgers_vector": "1/6⟨112⟩, 1.85 Å long", "line": "⟨110⟩", "glide_plane": "{111}", "core": "P core", "form": "glide set, with its core atoms paired along the line", "defect": "Cr in place of B", "series": ["Substitutes for B, and its vacancy, at the 30° Shockley partial (P core) in BP, by defect", "Cr in place of B at the dislocations of BP, by dislocation"], "definition": "The defect's energy in the perfect crystal less that at its best place found at the core, each over the same cell without it, so that a positive value means attraction. The defect is defined by the atoms added and removed, and may take any shape. The main value has the Fermi level at the middle of each method's own gap, and on each side the charge that HSE06 makes stable there, among those found. The cores' own bands keep their filling.", "cell": "A periodic cell of 576 atoms, 12.8 Å long along the line, has two straight dislocations of opposite sign, joined by a ribbon of intrinsic stacking fault. Each lies 15 Å from the nearest other, and the cell was strained to cancel its mean stress, except along the line. The two cores are chemically unlike, and can carry opposite charges, which shifts each one's electrostatic potential. One dislocation takes the defect.", "method": "Plane-wave PAW DFT in our DFT code, at 0 K, with no vibrations or spin–orbit coupling. Every run has a cutoff of 330 eV (the middle of its fade, and below the program's default for many elements) and Gaussian smearing of 0.01 eV. r²SCAN relaxed the structures, at its own lattice. The values in HSE06 and a dielectric-dependent r²SCAN hybrid (11.4% exact exchange, which is 1/ε∞ in r²SCAN) are single points on those. Each supercell's energy follows our DFT code's search for lower electronic states, magnetic ones included. The reference is a perfect supercell of 576 atoms with the same length along the line. Forces are under 0.02 eV/Å, at the k-point (¼, ¼, ¼). Charged cells have Kumagai and Oba's correction, with r²SCAN's static permittivity (a mean of 8.8), and the two cells are aligned by the potential at the atoms farthest from the cores. A charge counts only where our own test finds its carriers bound to the defect, and not spread through the cell or along a core. A carrier that only a hybrid's own relaxation would trap is missed.", "search": "At the core the learned potential PET-OMat made 68 relaxations, from unlike sites and from random leaps. At each charge of the main search another learned potential relaxed 48 starts. DFT relaxed 12 structures: the lowest of those and some sites picked for their strain or bonding, and at other charges its own lowest and some with a bond opened. The perfect crystal was searched likewise, with 6 in DFT.", "known_errors": "This kind of calculation missed its small check against measurements. In Si, r²SCAN binds neutral O 44% and neutral B 90% more strongly than measured, and neutral Au 53% more weakly, though measurements average over sites. A weaker check of sites, mostly against images of nitride alloys, passed with 9 of 10: in eight cases in GaN, AlN and diamond (four from one experiment) r²SCAN puts the solute on the observed side of the core, as its size alone would, and in GaN it picks the dislocation that gathers more Al, but not the one that gathers more Mg. Binding energies in other hosts, and the charge levels, are unchecked. In 15 repeats, a cell with 1.8 times the atoms changed r²SCAN's binding by 0.025 eV (3%) on average, and by up to 0.08 eV (20%) for a charged dopant in GaAs. In 5, a longer line changed it by 0.016 eV (1%) on average. In 29 random cases, two searches from different seeds, one twice as wide and neither with exchanges of atoms, gave main values within 0.05 eV in 25. For a vacancy and an interstitial in SiC they differed by 0.6 and 0.7 eV (19 and 66%). In 6 cases the energy at some charge differed by over 0.1 eV, so the other charges and the levels are less sure. On 67 bindings in 14 semiconductors, r²SCAN in VASP differed by 0.024 eV (2%) on average, and at most by 0.18 eV (43%), for Cu in InP. That leaves out five in which VASP ended in another spin state, and those in which it gave no value. In 58 tests of r²SCAN, PBEsol and RPBE on small cells, these settings gave forces within 0.5% of those at 600 eV with the default cores.", "charge": {"at_the_core": 0, "in_the_perfect_crystal": 0}, "binding_energy_eV": {"r²SCAN": 1.74, "HSE06": 1.82, "dielectric-dependent r²SCAN hybrid": 1.82}, "agreement": "All find attraction. They span 0.08 eV, or 4% of their mean size.", "by_charge": {"+1": {"r²SCAN at the core": "leaves holes in a band", "r²SCAN in the perfect crystal": "4 P at 2.20 Å, 2.0 μB"}, "0": {"r²SCAN at the core": "4 P at 2.24–2.28 Å, 3.0 μB", "r²SCAN in the perfect crystal": "4 P at 2.18–2.23 Å, 3.0 μB", "binding_eV": {"r²SCAN": 1.74, "HSE06": 1.82}}, "−1": {"r²SCAN at the core": "4 P + 1 B at 2.24–2.80 Å, 4.0 μB", "r²SCAN in the perfect crystal": "4 P at 2.20–2.25 Å, 4.0 μB", "binding_eV": {"r²SCAN": 2.23, "HSE06": 2.31}}}, "charge_levels": {"about": "Transitions between the charges that count, in eV above the perfect crystal's valence edge, so with no shallow, hydrogen-like ones. HSE06 has only the charges that r²SCAN makes stable, or nearly so, in or near its gap, at the core or in the crystal. The core's are given only within the window in which the clean core stays neutral, as judged by the clean array's bands and by opening a bond to trap two carriers.", "r²SCAN": {"crystal's_gap": 1.42, "in_the_perfect_crystal": {"+1/0": 0.59, "0/−1": 1.38}, "window": [0.15, 1.15], "at_the_core": {"0/−1": 0.89}, "binding_eV_with_the_Fermi_level_at_the_window's_ends": [1.3, 2.0]}, "HSE06": {"crystal's_gap": 1.96, "in_the_perfect_crystal": {"+1/0": 0.63, "0/−1": 1.58}, "window": [0.16, 1.68], "at_the_core": {"0/−1": 1.09}, "binding_eV_with_the_Fermi_level_at_the_window's_ends": [1.35, 2.31]}}, "by_place": {"about": "r²SCAN's binding at each unlike place that it relaxed, with the charge 0 there and in the perfect crystal.", "columns": ["x from the core's middle (Å)", "y", "the clean site's volume (% over the crystal's)", "nearest atoms", "binding (eV)"], "rows": [[0.2, 2.4, 5.9, "4 P at 2.24–2.28 Å", 1.74], [0.2, 2.4, 7.0, "4 P at 2.24–2.28 Å", 1.72], [-2.0, 0.3, 7.5, "4 P + 1 B at 2.20–2.52 Å", 1.36], [1.6, 0.2, 7.2, "4 P at 2.18–2.28 Å", 1.32], [-6.6, -8.0, 0.0, "4 P at 2.18–2.23 Å", 0.02, "between the dislocations"], [0.8, -5.7, -3.3, "4 P at 2.17–2.23 Å", -0.11]]}, "structures_in_r²SCAN": {"about": "Of the main states. Atoms are given in Å from the guest, with z along the line, and at the core y normal to {111}. The crystal's nearest neighbours are 1.96 Å apart. A Löwdin charge depends on its basis, and suits only a comparison of the two places.", "clean_core": {"period_ang": 6.42, "in_6.42_ang_of_line": {"rings_of_3_4_5_or_7_atoms": {"5": 3}, "atoms_without_their_four_usual_neighbours": {"P bonded to 3 B and 1 P": 2}}, "shortest_and_longest_bonds_ang": {"B–P": [1.9, 2.08], "P–P": [2.35, 2.35]}, "least_and_greatest_bond_angle_deg": [92, 123]}, "at_the_core": {"ang_from_the_core's_middle": 2.4, "side": "away from the extra half-plane (stretched)", "clean_site's_Voronoi_volume_percent_over_the_crystal's": 5.9, "clean_site's_neighbours": {"P": 4}, "electron's_potential_energy_at_the_clean_site_over_the_far_atoms'_eV": -0.65, "nearest_atoms": "4 P at 2.24–2.28 Å", "ang_off_its_site": 0.38, "host_atoms_that_moved_over_0.3_bonds": 0, "Lowdin_charge_e": 0.73, "moment_added_to_the_cell_muB": 3.0, "guest's_Hirshfeld_moment_muB": 2.69, "atoms": ["Cr 0.00 0.00 0.00", "P -2.02 -0.56 -0.80", "P 1.21 -0.52 -1.82", "P 1.48 -0.63 1.60", "P 0.20 2.23 -0.39", "B -2.68 0.18 0.93", "B 0.27 0.08 2.93", "P -1.68 -0.52 2.54", "B -0.74 2.80 1.21", "B 1.36 -2.48 -1.44", "B -2.07 -2.51 -0.94", "P -0.32 -3.29 -0.78", "B 1.53 -2.56 1.75", "B 2.10 2.80 -0.25", "B 0.20 0.10 -3.51"]}, "in_the_perfect_crystal": {"nearest_atoms": "4 P at 2.18–2.23 Å", "ang_off_its_site": 0.21, "host_atoms_that_moved_over_0.3_bonds": 0, "Lowdin_charge_e": 0.71, "moment_added_to_the_cell_muB": 3.0, "guest's_Hirshfeld_moment_muB": 2.52, "relaxation_volume_from_the_cell's_pressure_ang3": 13.7, "atoms": ["Cr 0.00 0.00 0.00", "P 0.99 -0.98 1.68", "P -0.12 2.17 -0.21", "P 0.91 -0.85 -1.85", "P -2.05 -0.85 -0.15", "B -0.07 -0.15 3.11", "B -1.02 2.55 1.48", "B 1.81 2.54 -0.15", "B 2.75 -0.15 1.49", "B -2.88 -0.13 1.48", "B 2.73 -0.13 -1.75", "B -1.05 2.60 -1.82", "B -0.08 -0.13 -3.37", "B 0.89 -2.88 1.53", "B -2.88 -0.13 -1.76", "B -1.94 -2.79 -0.13", "B 0.87 -2.79 -1.75"]}}, "run_times": ["r²SCAN relaxation of the host alone in the dipole's cell, with a search for lower electronic states, in our DFT code (576 atoms): 23 s on one H100.", "a search of a defect's sites and shapes, with the learned potential PET-OMat, 2 runs (576 atoms): 313 to 446 s each on 16 vCPUs (AMD EPYC 9755).", "r²SCAN relaxation of the defect in the dipole's cell, with a search for lower electronic states, in our DFT code, 12 runs (576 atoms): 32 to 46 s each on one H100.", "relaxations with a learned potential, and not DFT, 6 runs (576 atoms): 3 to 10 s each on one shared H100.", "HSE06 single point of the defect in the dipole's cell, with a search for lower electronic states, in our DFT code, 2 runs (576 atoms): 41 to 86 s each on one H100.", "HSE06 single point of the host alone in the dipole's cell, with a search for lower electronic states, in our DFT code (576 atoms): 33 s on one H100.", "r²SCAN relaxation of carriers that the clean core traps, in the dipole's cell, with a search for lower electronic states, in our DFT code, 2 runs (576 atoms): 20 to 26 s each on one H100.", "HSE06 single point of carriers that the clean core traps, in the dipole's cell, with a search for lower electronic states, in our DFT code (576 atoms): 36 s on one H100.", "dielectric-dependent r²SCAN hybrid single point of the defect in the dipole's cell, with a search for lower electronic states, in our DFT code (576 atoms): 52 s on one H100.", "dielectric-dependent r²SCAN hybrid single point of the host alone in the dipole's cell, with a search for lower electronic states, in our DFT code (576 atoms): 44 s on one H100.", "r²SCAN relaxation of the host alone in the perfect supercell, with a search for lower electronic states, in our DFT code (576 atoms): 20 s on one H100.", "r²SCAN relaxation of the defect in the perfect supercell, with a search for lower electronic states, in our DFT code, 6 runs (576 atoms): 30 to 52 s each on one H100.", "HSE06 single point of the defect in the perfect supercell, with a search for lower electronic states, in our DFT code, 3 runs (576 atoms): 43 to 83 s each on one H100.", "HSE06 single point of the host alone in the perfect supercell, with a search for lower electronic states, in our DFT code (576 atoms): 32 s on one H100.", "dielectric-dependent r²SCAN hybrid single point of the defect in the perfect supercell, with a search for lower electronic states, in our DFT code (576 atoms): 98 s on one H100.", "dielectric-dependent r²SCAN hybrid single point of the host alone in the perfect supercell, with a search for lower electronic states, in our DFT code (576 atoms): 41 s on one H100."]}